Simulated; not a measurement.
{"formula": "GaS", "space_group": "R-3m", "property": "lattice thermal conductivity", "of": {"temperature_K": 300}, "method": {"name": "the phonons' Boltzmann equation with three-phonon, four-phonon and isotope scattering, and wave-like tunnelling between branches, on forces from r²SCAN+rVV10", "program": "The DFT code, phono3py 4.13 and FourPhonon 1.3, with our own scripts for the force constants", "known_error": "In our test of r²SCAN+rVV10 near 300 K on 14 crystals of layers or chains, and none of molecules, it was typically a factor of 1.4 from the measured value, and mostly too high."}, "notes": ["The conductivity is a mean over directions, for the perfect lattice as it is at 0 K, whether or not that survives to this temperature.", "The force constants were fitted to the forces in 108 randomly displaced supercells, with Born charges found by perturbation theory with r²SCAN.", "Across weak bonds the value is the least sure: in three layered crystals, other random supercells moved it by 11 to 24%, and the ratio of the best direction to the worst by up to 37%.", "The strongest bonds set the cubic forces' share, which says little of a loosely held atom.", "The carriers' medians are weighted by the heat that each mode carries, and that of the free path needn't be the product of the other two. These medians follow whichever modes still carry the heat, so more scattering can raise them.", "The carriers' speed along a direction is only its part that way, and the figures that name no direction are of the mean.", "Branches are counted from the lowest at each wavevector.", "The phonons' mesh has 3,969 wavevectors, and a listed mode's share of the heat is that of all its equivalent wavevectors together. The modes nearest Γ also stand for the longer waves that the mesh misses, so their shares, and those of the lowest frequencies, depend on the mesh.", "The grains' walls are taken to scatter every phonon.", "Wavevectors q are in the reciprocal axes of the conventional cell.", "The remaining notes are on the crystal's structure and ground state.", "A real form can lie above another if it is made at high pressure or temperature. DFT can also misrank two forms, as r²SCAN puts rutile above anatase, and hcp Co above bcc.", "The gap in r²SCAN+rVV10 is typically 20 to 30% too narrow, by our tests."], "values": {"conductivity_W_per_m_K": 23, "conductivity_by_axis_W_per_m_K": {"a": 34, "b": 34, "c": 2.8}, "isotopically_pure_conductivity_W_per_m_K": 24, "conductivity_in_100_nm_grains_W_per_m_K": 11, "lattice_thermal_diffusivity_mm2_per_s": 14, "isochoric_heat_capacity_MJ_per_m3_K": 1.72, "heat_carriers": {"median_free_path_nm": 100, "median_speed_km_per_s": 2.5, "median_lifetime_ps": 34, "percent_of_heat_capacity_that_carries_half_the_heat": 3.1}, "heat_carriers_along_the_best_direction": {"median_speed_km_per_s": 2.1, "median_lifetime_ps": 33, "percent_of_heat_capacity_that_carries_half_the_heat": 2.1}, "heat_carriers_along_the_worst_direction": {"median_speed_km_per_s": 1.5, "median_lifetime_ps": 97, "percent_of_heat_capacity_that_carries_half_the_heat": 0.11}, "frequency_below_which_heat_is_carried_cm-1": {"50%": 69, "90%": 138}, "percent_of_heat_by_frequency_cm-1": {"0 to 20": 5, "20 to 40": 19, "40 to 60": 21, "60 to 80": 12, "80 to 100": 16, "100 to 120": 8, "120 to 140": 9, "140 to 160": 5, "over 160": 4}, "percent_of_heat_by_branch": {"1": 17, "2": 28, "3": 27, "4": 10, "5": 15, "6": 1, "7 to 12": 2}, "modes_that_carry_the_most_heat": [{"branch": 3, "at": "q = (1/21, 0, 0)", "equivalent_wavevectors": 6, "frequency_cm-1": 28, "speed_km_per_s": 5.5, "lifetime_ps": 190, "percent_of_heat": 3.5}, {"branch": 3, "at": "q = (0, 1/21, 1/3)", "equivalent_wavevectors": 6, "frequency_cm-1": 30, "speed_km_per_s": 5.1, "lifetime_ps": 140, "percent_of_heat": 1.9}, {"branch": 3, "at": "q = (1/21, 0, 1/3)", "equivalent_wavevectors": 6, "frequency_cm-1": 31, "speed_km_per_s": 5.2, "lifetime_ps": 130, "percent_of_heat": 1.9}, {"branch": 3, "at": "q = (1/21, 1/21, 1/3)", "equivalent_wavevectors": 12, "frequency_cm-1": 48, "speed_km_per_s": 4.7, "lifetime_ps": 79, "percent_of_heat": 1.6}, {"branch": 2, "at": "q = (1/21, 0, 0)", "equivalent_wavevectors": 6, "frequency_cm-1": 16, "speed_km_per_s": 3.1, "lifetime_ps": 180, "percent_of_heat": 1.1}, {"branch": 3, "at": "q = (1/21, 1/21, 0)", "equivalent_wavevectors": 6, "frequency_cm-1": 48, "speed_km_per_s": 4.9, "lifetime_ps": 87, "percent_of_heat": 1.0}, {"branch": 3, "at": "q = (1/21, 1/21, 2/3)", "equivalent_wavevectors": 12, "frequency_cm-1": 50, "speed_km_per_s": 4.4, "lifetime_ps": 59, "percent_of_heat": 0.9}, {"branch": 3, "at": "q = (2/21, 0, 0)", "equivalent_wavevectors": 6, "frequency_cm-1": 55, "speed_km_per_s": 5.0, "lifetime_ps": 75, "percent_of_heat": 0.8}], "heat_capacity_weighted_anharmonic_linewidth_percent_of_frequency": 0.53, "cubic_forces_at_classical_thermal_displacements_percent_of_harmonic": 16, "four_phonon_percent_of_heat_carrying_phonons_scattering": 10, "tunnelling_percent_of_conductivity": 0}, "measured": ["Measured on GaS (P63/mmc): thermal conductivity 10 W/(m K) (single crystal, in the basal plane, 295 K, steady-state heat flow)."], "structure": {"cell": {"a": 3.588, "c": 23.256}, "sites": [["Ga", "6c", 0, 0, 0.0523], ["S", "6c", 0, 0, 0.2351]], "relaxed_in": "r²SCAN+rVV10", "starting_structure": "a calculated one from the Materials Project"}, "ground_state": {"method": "r²SCAN+rVV10", "program": "dft", "energy_above_hull_meV_per_atom": 6, "magnetic_order": "none"}, "notes_on_the_results": {"notes": ["The conductivity would be 13% higher without four-phonon scattering, and 11% lower in the relaxation-time approximation.", "Our own correction for the longest sound waves, which phono3py's mesh samples poorly, gives 6% of the conductivity.", "A separate calculation of its harmonic spectrum, by frozen waves, found no imaginary mode at its own wavevectors.", "The remaining notes are on the crystal's structure and ground state.", "The crystal lies 6 meV per atom above another structure of this formula, a measured one (COD 9008966) in space group P6_3/mmc."]}, "run_times": {"this_property": ["Drawing of randomly displaced supercells: 1 s on 4 vCPUs (Intel Xeon).", "r²SCAN+rVV10 single point, 34 runs: from 5 s (32 atoms, 12 k-points) to 14 s (32 atoms, 24 k-points) on 16 vCPUs (AMD EPYC), summing to 4.8 min.", "r²SCAN+rVV10 single point, 78 runs: from 7 s (20 atoms, 12 k-points) to 24 s (20 atoms, 20 k-points) on 4 vCPUs, summing to 17 min.", "r²SCAN DFPT permittivity and Born charges with their ground state (4 atoms, 242 k-points, 512-point k-mesh for the density and further k-points of its own for the field's response): 40 s on 4 vCPUs (AMD EPYC).", "phono3py and FourPhonon, phonon Boltzmann transport with three-phonon scattering and randomly sampled four-phonon processes, after a fit of force constants to given forces (4 atoms, 3,969 three-phonon q-points): 6.0 min on 16 vCPUs (AMD EPYC).", "Together these used 4.0 vCPU-hours."]}}